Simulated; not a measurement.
{"formula": "Fe3Rh2", "space_group": "I4/mmm", "property": "plasma frequency and Fermi velocity", "method": {"name": "r²SCAN", "program": "The DFT code and BoltzTraP2 26.3.1", "known_error": "In our tests on 28 metals, its plasma frequencies missed the measured ones by 13% in the median and were mostly too high, most of all in the magnets Fe and FeSn, at 1.7 and 2.6 times the measured."}, "notes": ["BoltzTraP2 interpolated the bands from 273 irreducible k-points. The sums over the Fermi surface are at 300 K, without spin–orbit coupling. The plasma frequency is Drude's, unscreened. All electrons are taken to have one mean free path λ, which isn't calculated. Correlations that make electrons heavier are left out.", "These are the figures of the magnetic order that is given, and can change much with that order.", "The remaining notes are on the crystal's structure and ground state.", "r²SCAN puts the magnetic metals Cr, Fe and Co too low in energy beside many of their compounds, so one that has been made can seem unstable, most of all where that element is among its competing phases.", "r²SCAN can give a metal moments that are too large, or that the real one lacks, and can choose the wrong order."], "caution": "The crystal's structure or ground state is in some doubt; see the notes after the results.", "structure": {"cell": {"a": 2.951, "c": 15.022}, "sites": [["Fe", "2a", 0, 0, 0], ["Fe", "4e", 0, 0, 0.2033], ["Rh", "4e", 0, 0, 0.3993]], "relaxed_in": "r²SCAN", "starting_structure": "a calculated one from the Alexandria database"}, "values": {"plasma_frequency_eV": 5.67, "rms_fermi_velocity_1e5_m_per_s": 4.7, "resistivity_times_mean_free_path_1e-16_ohm_m2": 10.8, "lowest_plasma_frequency_eV": 5.48, "highest_plasma_frequency_eV": 6.05, "resistivity_times_mean_free_path_along_best_axis_1e-16_ohm_m2": 10.8, "resistivity_times_mean_free_path_along_worst_axis_1e-16_ohm_m2": 11.0, "spin_polarisation_of_current_percent": 69}, "ground_state": {"method": "r²SCAN", "program": "dft", "energy_above_hull_meV_per_atom": 12, "magnetic_order": "ferromagnetic"}, "notes_on_the_results": {"notes": ["The plasma frequency is 5.48 eV in the ab plane and 6.05 along c, with a root mean square of 5.67.", "The resistivity times λ is 10.8 × 10⁻¹⁶ Ω m² in the ab plane and 11.0 along c, with a harmonic mean of 10.8.", "The mean plasma frequency is 5.21 eV for the majority spin and 2.24 eV for the minority spin, which add in squares. In these sums the two spins have 0.11 and 0.63 states per eV and atom, with root-mean-square velocities of 11.4 and 2.01 × 10⁵ m/s. With one relaxation time, the current's spin polarisation is 69%, in favour of the majority spin.", "The remaining notes are on the crystal's structure and ground state.", "The ground state leaves out spin–orbit coupling, which is strong on Rh, and can change or remove the moments, and with them the order and any gap."]}, "run_times": {"this_property": ["r²SCAN single point with band energies (5 atoms, 1,600 k-points, bands at 119 k-points, spin-polarised): 34 s on 4 vCPUs (AMD EPYC).", "r²SCAN single point with band energies, 2 runs (5 atoms, 1,600 k-points, spin-polarised): 12 s (bands at 273 k-points) and 15 s (bands at 320 k-points) on 16 vCPUs (AMD EPYC).", "BoltzTraP2, band interpolation and Boltzmann transport, 2 runs (5 atoms): 27 s (9 bands, 273 irreducible k-points) and 29 s (10 bands, 119 irreducible k-points) on 4 vCPUs (AMD EPYC).", "Together these used 13 vCPU-minutes."]}}